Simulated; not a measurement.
{"material": "amorphous C₄₁Si₃₀H₂₀N₉ at 2.098 g/cm³", "nominal_atomic_percent": {"C": 41.0, "H": 20.0, "N": 9.0, "Si": 30.0}, "how_its_cells_were_made": "Learned potentials (NEPs) cooled 6 melts of about 117 atoms (starting temperature 3600 to 4000 K) at 7.8 to 34 K/ps, at the stated density. Of several coolings of each, the amorphous one of lowest energy was annealed by the learned potential PET-MAD. The amorphous ones were 4 from NEP89 and 2 from the NEP fitted to PBEsol. VASP, in r²SCAN+rVV10 without spin, then relaxed each glass's atoms at 0 K. Springs hindered gas molecules from forming while it was hot. The density is an input. So fast a quench leaves far more dangling bonds than a real film has, and the composition may really crystallise or unmix.", "cell": "Number 3 of 6. One cell's values scatter about the glass's.", "atoms_in_the_cell": {"C": 48, "H": 23, "N": 11, "Si": 35}, "structure": {"method": "A learned potential's quench, last relaxed in r²SCAN+rVV10 by our DFT code.", "cubic_cell_side_angstrom": 11.119, "positions_angstrom": {"C": [[9.24, 7.23, 3.75], [9.34, 2.02, 9.87], [0.82, 4.41, 4.64], [2.79, 7.57, 2.31], [9.98, 7.25, 9.02], [5.64, 5.04, 2.91], [2.11, 7.24, 3.56], [2.58, 9.69, 8.09], [6.3, 7.02, 10.84], [2.73, 1.75, 4.99], [6.33, 7.84, 4.23], [10.86, 4.13, 3.97], [8.74, 4.59, 2.28], [10.28, 2.87, 3.35], [7.78, 7.19, 6.83], [3.5, 6.55, 10.51], [9.87, 7.41, 10.41], [6.42, 5.52, 11.1], [4.61, 5.7, 5.88], [4.54, 9.11, 10.35], [7.7, 10.44, 5.29], [2.2, 10.46, 11.08], [4.85, 10.27, 5.85], [2.39, 7.3, 10.03], [0.33, 8.48, 5.55], [6.79, 0.73, 8.06], [1.93, 4.77, 5.36], [10.83, 1.47, 3.46], [5.11, 4.62, 10.8], [9.07, 3.16, 2.72], [3.8, 5.2, 10.46], [6.14, 1.76, 5.37], [4.12, 7.56, 2.12], [4.15, 2.2, 7.94], [6.59, 2.35, 4.22], [2.89, 3.04, 8.14], [9.01, 0.73, 10.09], [5.64, 10.58, 2.92], [3.19, 0.16, 0.43], [4.88, 4.26, 5.71], [9.35, 9.72, 7.19], [9.54, 7.54, 0.5], [8.98, 9.8, 5.7], [7.85, 5.11, 5.12], [4.5, 0.19, 3.06], [1.3, 10.2, 7.93], [7.25, 2.17, 7.66], [7.49, 9.11, 9.45]], "H": [[2.12, 7.84, 1.48], [1.55, 6.78, 9.57], [2.12, 2.81, 7.41], [1.15, 6.75, 3.36], [10.89, 7.77, 8.68], [2.94, 5.11, 2.06], [1.79, 4.62, 6.44], [7.95, 2.11, 6.8], [3.08, 4.11, 8.11], [1.2, 10.55, 0.4], [9.03, 10.65, 7.67], [7.89, 0.1, 4.55], [2.22, 1.63, 5.96], [9.74, 0.13, 10.65], [0.35, 7.48, 6.01], [2.44, 2.81, 9.12], [3.88, 1.19, 7.63], [9.44, 4.9, 1.48], [5.02, 1.89, 10.58], [10.29, 2.4, 10.25], [3.04, 4.49, 10.14], [0.83, 10.62, 8.84], [4.65, 2.05, 8.89]], "N": [[5.06, 7.98, 7.79], [3.91, 2.74, 1.63], [8.2, 0.52, 2.24], [7.75, 9.03, 1.45], [6.72, 2.95, 1.3], [6.46, 11.12, 0.06], [6.43, 5.32, 8.0], [10.05, 9.61, 2.96], [3.11, 8.09, 5.74], [2.1, 10.45, 4.33], [9.08, 4.52, 8.06]], "Si": [[8.21, 3.13, 8.89], [3.13, 6.48, 5.09], [9.27, 5.36, 3.86], [3.91, 4.16, 2.65], [4.65, 7.62, 0.36], [4.83, 10.77, 10.85], [8.55, 8.31, 8.09], [9.75, 0.17, 2.87], [6.54, 4.55, 9.54], [9.13, 8.3, 2.21], [6.12, 9.58, 4.49], [11.11, 9.89, 6.67], [10.43, 5.25, 8.84], [3.26, 1.16, 1.99], [7.39, 11.03, 9.57], [5.78, 6.63, 7.03], [3.36, 3.51, 4.8], [5.55, 2.83, 6.82], [3.92, 9.03, 6.91], [1.9, 8.76, 4.68], [7.68, 8.21, 11.06], [5.22, 6.79, 3.39], [7.95, 5.38, 7.02], [3.68, 0.1, 4.75], [5.8, 8.26, 9.33], [6.32, 4.2, 4.45], [6.38, 0.16, 6.36], [5.19, 2.92, 0.5], [7.74, 7.08, 4.97], [9.97, 8.78, 4.55], [1.53, 0.96, 3.69], [6.95, 4.68, 1.6], [6.98, 10.56, 1.62], [7.57, 2.11, 2.59], [2.76, 9.1, 9.86]]}}, "density": {"method": "It's an input.", "g_per_cm3": 2.1}, "pressure": {"method": "The static pressure at that density, in r²SCAN+rVV10 by our DFT code.", "known_error": "It was within 1.5 GPa of VASP's in 19 films. It depends on the quench, and isn't a prediction of a deposited film's stress.", "gpa": -1.3}, "thermal_conductivity": {"method": "Calculated by the harmonic theory of Allen and Feldman, in r²SCAN+rVV10 without spin, by our plane-wave PAW DFT code. That relaxed the cell's atoms again at its volume, to 0.003 eV/Å, and found its force constants by perturbation theory, at 500 eV and the k-point (¼, ¼, ¼). They were interpolated to 4×4×4 wavevectors. The long-ranged forces of the Born charges are left out in this cell, where the filled and empty levels at that k-point, which may be a defect's, lie within 0.5 eV, and the levels there are smeared by 0.05 eV. A mode's diffusivity sums its couplings to the others by the heat flux, and we gave that sum's delta function a Gaussian's standard deviation of 1.8 meV, which is four spacings of the lower half of the modes. The modes have Bose–Einstein statistics, and the structure is frozen at every temperature. Anharmonicity, the long free paths of sound waves, any electrons' heat and a film's interfaces are left out.", "known_error": "It failed its check, and can read far too low. For 17 films of silicon nitride, silicon and carbon at room temperature, it gave a median 0.7 of the measured value, and 0.4 to 1.0 for eight in ten. It told them apart no better than one constant does. Hydrogenated silicon came out at a third of the measured value, and a bulk diamond-like carbon at under a tenth. Three carbon films read 0.8 to 1.5 at room temperature, and 0.4 to 0.9 at 100 K.", "cautions": ["Some of these results are doubtful; see the notes after them."], "at_300_k_w_per_m_k": 0.807, "along_x_y_and_z_at_300_k_w_per_m_k": [0.621, 0.957, 0.843], "by_temperature_w_per_m_k": {"100 K": 0.355, "150 K": 0.535, "200 K": 0.661, "250 K": 0.747, "300 K": 0.807, "400 K": 0.881, "500 K": 0.922, "600 K": 0.947}, "notes_on_the_results": {"cautions": ["In this cell, halving or doubling the Gaussian changes the value at 100 K by 10%."]}}, "run_times": ["r²SCAN+rVV10 relaxation, perturbation theory and Allen–Feldman sums in our DFT code (117 atoms): 617 s on 16 vCPUs (AMD EPYC)."]}